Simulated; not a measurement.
{"formula": "Np2Rh3Ir3", "space_group": "Pmmm", "property": "electric field gradients and quadrupole couplings", "method": {"name": "r²SCAN", "program": "dft", "known_error": "These runs use the DFT code's usual PAW data, as the ground state did."}, "notes": ["The gradients are for atoms at rest. Vzz is the tensor's principal value of largest size. A coupling is the size of eQVzz/h, for the isotope's tabulated quadrupole moment Q (Stone, IAEA, INDC(NDS)-0833, 2021). A site's number counts its element's sites in the structure's order.", "Spin–orbit coupling is left out, which can move the gradients at and beside Np and Ir. In our tests it moved some heavy elements' by next to nothing, and Bi's in Bi₂Se₃ by over half.", "The gradients are those of the magnetic state, whose order, uneven filling of the orbitals or slight distortion can give a site a gradient or an asymmetry that the structure's symmetry forbids. Where it makes a site's atoms differ, the largest is given. An NQR line leaves out the hyperfine field of that order, which would split it.", "The remaining notes are on the crystal's structure and ground state.", "A partly filled 5f shell has several states in r²SCAN, and a calculation can end in one that is up to 0.1 eV per atom above the lowest, with another gap and another ranking of the magnetic orders. In our tests, r²SCAN's volumes for metals with moments on uranium, plutonium or americium ran from 6% too small to 15% too large.", "The ground state's moments on neptunium are the spins alone, without the orbital moments that spin–orbit coupling brings. The real moments on neptunium, and their order, may be quite different, and in many such metals they vanish.", "DFT can miss strong correlation in the 5f bands of neptunium, so the real states at the Fermi level may be quite different.", "r²SCAN can give a metal moments that are too large, or that the real one lacks, and can choose the wrong order."], "caution": "Some of these results are doubtful; see the notes after them.", "values": {"sites": {"Np": {"Vzz_1e21_V_per_m2": null}, "Rh1": {"Vzz_1e21_V_per_m2": -7.2, "asymmetry": 0.07}, "Rh2": {"Vzz_1e21_V_per_m2": -5.49, "asymmetry": 0.02}, "Ir1": {"Vzz_1e21_V_per_m2": -14.3, "asymmetry": 0.06, "Vzz_axis": "along b", "isotope": "191Ir", "quadrupole_coupling_size_MHz": 282, "highest_NQR_line_MHz": 141}, "Ir2": {"Vzz_1e21_V_per_m2": -11.1, "asymmetry": 0.7, "Vzz_axis": "along b", "isotope": "191Ir", "quadrupole_coupling_size_MHz": 219, "highest_NQR_line_MHz": 118}, "Ir3": {"Vzz_1e21_V_per_m2": -12.3, "asymmetry": 0.38, "Vzz_axis": "along a", "isotope": "191Ir", "quadrupole_coupling_size_MHz": 243, "highest_NQR_line_MHz": 125}}}, "structure": {"cell": {"a": 4.041, "b": 4.027, "c": 8.052}, "sites": [["Np", "2q", 0, 0, 0.2485], ["Rh", "1e", 0, 0.5, 0], ["Rh", "2t", 0.5, 0.5, 0.2509], ["Ir", "1b", 0.5, 0, 0], ["Ir", "1d", 0.5, 0, 0.5], ["Ir", "1g", 0, 0.5, 0.5]], "relaxed_in": "r²SCAN", "starting_structure": "a calculated one from the Alexandria database"}, "ground_state": {"method": "r²SCAN", "program": "dft", "energy_above_hull_meV_per_atom": 10, "magnetic_order": "antiferromagnetic"}, "notes_on_the_results": {"notes": ["In 10²¹ V/m², Vzz comes out as −3.71 (asymmetry 0.93) at Np. That isn't given as a value, since the f shell may be partly filled, and this calculation can't be relied on for which of its orbitals are filled.", "At Ir1, a coarser mesh of k-points changes the gradient by 8%.", "At Ir2, a coarser mesh of k-points changes the gradient by 9%.", "At Ir3, a coarser mesh of k-points changes the gradient by 8%.", "By Löwdin's projections in the DFT code, Ir1's d orbitals hold 7.88 electrons, and dxy + dx²−y² − (dxz + dyz)/2 − dz² is +0.04, with z along the axis of Vzz; Ir2's d orbitals hold 7.86 electrons, and dxy + dx²−y² − (dxz + dyz)/2 − dz² is +0.05, with z along the axis of Vzz; Ir3's d orbitals hold 7.85 electrons, and dxy + dx²−y² − (dxz + dyz)/2 − dz² is +0.05, with z along the axis of Vzz. These counts move charge from anions to cations, so they compare only between sites with like neighbours, and to about 0.03 electron. A positive imbalance makes Vzz more positive, but uneven p orbitals, which aren't counted, often outweigh it.", "The gradient at Ir1, Ir2 and Ir3 is less sure than the known error says.", "At Rh1 and Rh2, a coarser mesh of k-points may change the gradient by up to a quarter, or by 0.04 × 10²¹ V/m² where it is small.", "Where the asymmetry is near 1, Vzz's sign and axis say little."]}, "run_times": {"this_property": ["r²SCAN single point with electric field gradients (8 atoms, 2,800 k-points, spin-polarised): 3.3 min on 16 vCPUs (Intel Xeon).", "r²SCAN single point with electric field gradients on a coarser k-mesh as a check (8 atoms, 1,452 k-points, spin-polarised): 1.7 min on 16 vCPUs (Intel Xeon).", "r²SCAN single point (8 atoms, 648 k-points, spin-polarised): 2.8 min on 16 vCPUs (Intel Xeon).", "Together these used 2.1 vCPU-hours."]}}